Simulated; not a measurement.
{"subject": "A step of wet etching: the Si–Si bond of SiH–Si at a corner of a ten-atom cage cut from silicon and capped with H, as on a (111) face, attacked in water by ClO⁻, as an oxidant, with 3 further water molecules", "context": "The cluster is a free molecule that stands for one site of silicon, with no lattice to hold it. The etchant is met in alkaline hypochlorite. Clusters and etchants are crossed systematically, so this needn't be a workable etch, and one step's rate isn't a film's etch rate.", "cluster_smiles": "[SiH2]1[SiH]2[SiH2][SiH]3[SiH2][SiH]1[SiH2][SiH:1]([SiH2]2)[SiH2:2]3", "etchant_smiles": "[O-:3][Cl:4]", "numbered_atoms": "1 is the centre, 2 leaves it, and 3 or an atom like it attacks, and parts from 4. Protons on N, O, S and halogens are free to move, so the names are of the starting forms.", "total_charge": -1, "method": {"search": "A learned potential (OrbMol-v2), with a correction for the solvent that we fitted to DFT, searched at random for the complexes, intermediates and saddles, with protons passing directly or by way of the other molecules. It kept only paths on which the named etchant breaks the named bond, though a water may bind the centre too, and which leave the cluster's other bonds whole. So an attack by another of the molecules, on another bond or on a capping group may be faster. Most of that search ran on a quicker network that we taught to copy the potential, which then refined the lowest. All structures are closed shells, so no path by way of radicals, or of the solid's own electrons and holes, was searched.", "structures_and_vibrations": "B3LYP-D4 in PySCF, in a C-PCM continuum of water with SMD's radii (but at least 2 Å for metals), then converged the lowest candidates, followed each saddle downhill to both its ends by relaxations in short steps, and gave the vibrations, by differences of its forces. Its basis is def2-SVP on H to F, and def2-TZVP on heavier atoms without the main groups' f functions, with diffuse functions on N, chalcogens and halogens. Every structure, vibration and energy here is from DFT or beyond. ", "energies": "Final energies are single points by PySCF, in the def2-TZVPD basis with density fitting, in SMD's continuum of water at 25 °C, with SMD18's radii for Br and I and at least 2 Å for each metal. Elements past Kr have def2's scalar-relativistic core potentials, and there is no other relativity, no spin–orbit coupling and no counterpoise correction. The second continuum is C-PCM, with 1.2 times the van der Waals radii (1.32 Å for H, and at least 2.4 Å for metals) and no surface tensions. The values in a vacuum are on the same structures. There most ions with two or more negative charges don't bind their last electrons, which only the basis holds in. CCSD(T) is a composite estimate of its basis limit in a vacuum, with ωB97M-V's solvation energy added: Hartree–Fock in quadruple zeta, MP2's correlation extrapolated from triple and quadruple zeta (both by PySCF), and Psi4's DLPNO-CCSD(T) less its local MP2 in triple zeta, with its normal cut-offs, but for a tight one on pairs and looser ones on triples. The bases are jun-cc-pV(n+d)Z for H, B to F and Al to Cl, cc-pwCVnZ for the d block, and aug-cc-pwCVnZ less its highest diffuse shell for the heavier p block, with core potentials from Cu on. The d block's outer cores and the heavier p block's d shells are correlated, and other cores are frozen. On 14 small reactions of ours, the local approximation was 0.014 eV (0.6% of their mean size) from canonical CCSD(T) on average, and at most 0.04 eV (3%), and bound every complex a little too weakly.", "charges_and_bond_orders": "Charges, Wiberg's bond orders (both in intrinsic atomic orbitals) and frontier levels are ωB97M-V's in SMD. Atoms are numbered by their lines in that point's own structure, and angles are in degrees.", "free_energies": "A free energy adds to each method's energy the zero-point and thermal terms of a rigid rotor and harmonic oscillator, with Grimme's free-rotor entropy for soft modes, at 1 mol/L. Each state is the lowest arrangement that was found for it, with no symmetry number or entropy of conformers, so values are for one bond. Changes of conformer and of hydrogen bonds, the moves of protons away from an intermediate's centre or within the reactants' and products' complexes, and a metal's uptake of water are all taken to be fast.", "barriers_and_rates": "The barrier is the largest rise in free energy along the path, from the separate reactants, their complex, or any intermediate that is reached before that rise's top. B3LYP-D4, with estimated thermal terms, judges which minima off the path are so reached. But where such a minimum seemed deep enough to raise the barrier, and its way in lay within about 30 kJ/mol of that top, ωB97M-V at 25 °C settles it for all methods. Every method's barrier is along the path that is lowest by ωB97M-V, which needn't be its own lowest. Rates are Eyring's, with no tunnelling or recrossing. The continuum is that of pure water at 25 °C at every temperature, which is a rough stand-in for a hot or concentrated bath, and its own entropy is counted in the energy. Bringing molecules together costs a gas's entropy here, so a barrier from the separate reactants probably grows too fast with temperature, by roughly 15 kJ/mol in 100 K, and these rates give no reliable activation energy."}, "known_errors": "These calculations missed their check against measurements, in every method. On 31 measured rates of molecules in water, ωB97M-V's barriers are 13 kJ/mol (17%) off on average, which is over a hundredfold in rate. It orders 49 of 53 clearly different pairs of molecules' rates rightly, but its differences are about as far off as the measured ones are large. Against 19 etch rates of Si, Ge and their compounds, each taken as one site's barrier, it's 27 kJ/mol (30%) off, and orders only 16 of 21 clear pairs rightly, so it doesn't predict selectivities. Its 22 activation energies are 30 kJ/mol (51%) too low on average. No molecule tested an oxidation, fluoride's attack on Si, or any bond of Si or Ge but Si–O, and nothing tested HfO₂, ZrO₂, a low-k film or any III–V compound but AlN. For Si–Si and Si–H bonds, ωB97M-V's barriers are 4 kJ/mol (5%) off on average against five etch rates of silicon, in baths with no oxidant. The products' complex is the lowest oxidised form that was found, which may lie further steps beyond the last saddle. The search sought only the transfer of the oxidant's O, and not of its Cl, which may be much faster. In our own tests, three new searches in place of the one, with an earlier and less thorough way of following them up, moved 102 barriers by 4 kJ/mol (6%) on average, 13 of them by over 10, and by at most 26. Converging and vibrating the structures again in a triple-zeta basis on every atom moved 21 smaller cases' barriers by 1.2 kJ/mol (1.4%) on average, and by at most 4. The forces leave out the grid's response. Adding it, on a finer grid, moved 34 structures' free energies by 0.3 kJ/mol on average (0.4% of a typical barrier), and by at most 3.", "separate_reactants": {"about": "The zero of every level is the cluster alone at 1 mol/L, and the etchant together with its waters at 1 mol/L, each in the continuum.", "cluster": {"centre": "Si8", "centre's_charge": 0.03, "centre's_neighbours": [{"atoms": "Si8–Si10", "group": "SiH₂(Si), which leaves", "length_ang": 2.347, "bond_order": 0.99, "charge": 0.24}, {"atoms": "Si8–Si7", "group": "SiH₂(Si)", "length_ang": 2.347, "bond_order": 0.99, "charge": 0.24, "angle_from_the_leaving_atom": 109}, {"atoms": "Si8–Si9", "group": "SiH₂(Si)", "length_ang": 2.347, "bond_order": 0.99, "charge": 0.24, "angle_from_the_leaving_atom": 109}, {"atoms": "Si8–H22", "group": "H", "length_ang": 1.492, "bond_order": 0.96, "charge": -0.08, "angle_from_the_leaving_atom": 110}], "highest_filled_eV": -9.508, "lowest_empty_eV": 0.382}, "etchant_with_its_waters": {"molecules": "OCl⁻ + 3 H₂O", "highest_filled_eV": -9.177, "imaginary_modes_counted_as_real_per_cm": ["35i"]}}, "mechanism": "oxidation in several steps", "lowest_path_found": [{"point": "the reactants' complex", "molecules": "Si₁₀H₁₆ + OCl⁻ + 3 H₂O", "free_energy_at_25_C_kJ_per_mol": {"ωB97M-V": 28.4, "PBE0-D3(BJ)": 29.2, "r²SCAN-D4": 28.3, "LC-ωPBE-D3(BJ)": 28.9, "ωB97M-V in C-PCM": 39.0}, "energy_without_thermal_terms_by_ωB97M-V_kJ_per_mol": -28.6, "centre": "Si8", "centre's_charge": 0.03, "centre's_neighbours": [{"atoms": "Si8–Si10", "group": "SiH₂(Si), which leaves", "length_ang": 2.347, "bond_order": 0.99, "charge": 0.24}, {"atoms": "Si8–Si7", "group": "SiH₂(Si)", "length_ang": 2.348, "bond_order": 0.99, "charge": 0.24, "angle_from_the_leaving_atom": 109}, {"atoms": "Si8–Si9", "group": "SiH₂(Si)", "length_ang": 2.346, "bond_order": 0.99, "charge": 0.24, "angle_from_the_leaving_atom": 111}, {"atoms": "Si8–H27", "group": "H", "length_ang": 1.492, "bond_order": 0.95, "charge": -0.09, "angle_from_the_leaving_atom": 110}], "imaginary_modes_counted_as_real_per_cm": ["87i"]}, {"point": "saddle 1", "what": "Between the two ends of its descents, Si10–O11 forms.", "unstable_mode_per_cm": "88i", "that_mode_mostly_changes": ["Si10–O11"], "free_energy_at_25_C_kJ_per_mol": {"ωB97M-V": 45.0, "PBE0-D3(BJ)": 48.0, "r²SCAN-D4": 43.1, "LC-ωPBE-D3(BJ)": 54.0, "ωB97M-V in C-PCM": 42.6}, "energy_without_thermal_terms_by_ωB97M-V_kJ_per_mol": -24.1, "centre": "Si8", "centre's_charge": 0.01, "centre's_neighbours": [{"atoms": "Si8–Si10", "group": "SiH₂(O)(Si), which leaves", "length_ang": 2.353, "bond_order": 0.96, "charge": 0.39}, {"atoms": "Si8–Si7", "group": "SiH₂(Si)", "length_ang": 2.348, "bond_order": 0.99, "charge": 0.23, "angle_from_the_leaving_atom": 110}, {"atoms": "Si8–Si9", "group": "SiH₂(Si)", "length_ang": 2.348, "bond_order": 0.99, "charge": 0.24, "angle_from_the_leaving_atom": 111}, {"atoms": "Si8–H27", "group": "H", "length_ang": 1.489, "bond_order": 0.95, "charge": -0.09, "angle_from_the_leaving_atom": 113}], "other_changing_bonds": [{"atoms": "Si10–O11", "length_ang": 2.253, "bond_order": 0.18}]}, {"point": "intermediate 1", "what": "an intermediate with the bond whole", "molecules": "Si₁₀H₁₆OCl⁻ + 3 H₂O", "free_energy_at_25_C_kJ_per_mol": {"ωB97M-V": 39.1, "PBE0-D3(BJ)": 41.8, "r²SCAN-D4": 33.9, "LC-ωPBE-D3(BJ)": 53.0, "ωB97M-V in C-PCM": 36.3}, "energy_without_thermal_terms_by_ωB97M-V_kJ_per_mol": -28.5, "centre": "Si8", "centre's_charge": -0.01, "centre's_neighbours": [{"atoms": "Si8–Si10", "group": "SiH₂(O)(Si), which leaves", "length_ang": 2.369, "bond_order": 0.92, "charge": 0.48}, {"atoms": "Si8–Si7", "group": "SiH₂(Si)", "length_ang": 2.349, "bond_order": 0.99, "charge": 0.23, "angle_from_the_leaving_atom": 111}, {"atoms": "Si8–Si9", "group": "SiH₂(Si)", "length_ang": 2.349, "bond_order": 0.99, "charge": 0.23, "angle_from_the_leaving_atom": 111}, {"atoms": "Si8–H27", "group": "H", "length_ang": 1.492, "bond_order": 0.94, "charge": -0.1, "angle_from_the_leaving_atom": 114}]}, {"point": "saddle 2", "what": "Between the two ends of its descents, Si8–O11 forms, Si8–Si10 breaks and O11–Cl12 breaks.", "unstable_mode_per_cm": "334i", "that_mode_mostly_changes": ["O11–Cl12", "Si8–O11", "Si10–O11"], "free_energy_at_25_C_kJ_per_mol": {"ωB97M-V": 61.1, "PBE0-D3(BJ)": 52.6, "r²SCAN-D4": 26.6, "LC-ωPBE-D3(BJ)": 89.7, "ωB97M-V in C-PCM": 58.2}, "energy_without_thermal_terms_by_ωB97M-V_kJ_per_mol": -3.5, "centre": "Si8", "centre's_charge": -0.0, "centre's_neighbours": [{"atoms": "Si8–Si10", "group": "SiH₂(O)(Si), which leaves", "length_ang": 2.437, "bond_order": 0.77, "charge": 0.57}, {"atoms": "Si8–Si7", "group": "SiH₂(Si)", "length_ang": 2.351, "bond_order": 0.98, "charge": 0.23, "angle_from_the_leaving_atom": 110}, {"atoms": "Si8–Si9", "group": "SiH₂(Si)", "length_ang": 2.351, "bond_order": 0.98, "charge": 0.23, "angle_from_the_leaving_atom": 110}, {"atoms": "Si8–O11", "group": "O(Cl)(Si)", "length_ang": 2.632, "bond_order": 0.12, "charge": -0.68, "hydrogen_bonds_accepted": 2, "angle_from_the_leaving_atom": 42}, {"atoms": "Si8–H27", "group": "H", "length_ang": 1.492, "bond_order": 0.94, "charge": -0.1, "angle_from_the_leaving_atom": 118}], "other_changing_bonds": [{"atoms": "Si10–O11", "length_ang": 1.807, "bond_order": 0.44}, {"atoms": "O11–Cl12", "length_ang": 1.882, "bond_order": 0.82}], "other_imaginary_modes_counted_as_real_per_cm": ["6i"]}, {"point": "the products' complex", "molecules": "Si₁₀H₁₆O + Cl⁻ + 3 H₂O", "free_energy_at_25_C_kJ_per_mol": {"ωB97M-V": -412.3, "PBE0-D3(BJ)": -387.7, "r²SCAN-D4": -399.0, "LC-ωPBE-D3(BJ)": -399.8, "ωB97M-V in C-PCM": -423.0}, "energy_without_thermal_terms_by_ωB97M-V_kJ_per_mol": -486.3, "centre": "Si8", "centre's_charge": 0.67, "centre's_neighbours": [{"atoms": "Si8–Si10", "group": "SiH₂(O)(Si), which leaves", "length_ang": 3.15, "bond_order": 0, "charge": 0.86}, {"atoms": "Si8–Si7", "group": "SiH₂(Si)", "length_ang": 2.345, "bond_order": 0.96, "charge": 0.2}, {"atoms": "Si8–Si9", "group": "SiH₂(Si)", "length_ang": 2.356, "bond_order": 0.96, "charge": 0.18}, {"atoms": "Si8–O11", "group": "O(Si)", "length_ang": 1.671, "bond_order": 0.7, "charge": -0.99, "hydrogen_bonds_accepted": 1}, {"atoms": "Si8–H27", "group": "H", "length_ang": 1.487, "bond_order": 0.92, "charge": -0.13}], "imaginary_modes_counted_as_real_per_cm": ["12i"]}], "barrier": {"at_25_C_kJ_per_mol": {"ωB97M-V": 61.1, "PBE0-D3(BJ)": 52.6, "r²SCAN-D4": 43.1, "LC-ωPBE-D3(BJ)": 89.7, "ωB97M-V in C-PCM": 58.2}, "range_over_the_methods_kJ_per_mol": 46.6, "that_range_as_percent_of_ωB97M-V's_barrier": 76, "by_ωB97M-V_it_runs": "from the separate reactants to saddle 2", "its_parts_by_ωB97M-V_kJ_per_mol": {"energy_in_a_vacuum": -78.8, "the_continuum": 75.2, "zero_point_energy": 8.3, "thermal_enthalpy": -0.2, "minus_T_times_entropy": 56.6}, "the_same_rise_by_the_structures'_B3LYP-D4_kJ_per_mol": 58.4}, "rates": [{"celsius": 25, "barrier_by_ωB97M-V_kJ_per_mol": 61.1, "log10_of_the_rate_per_second_with_1_mol_per_L_of_etchant": {"ωB97M-V": 2.1, "PBE0-D3(BJ)": 3.6, "r²SCAN-D4": 5.2, "LC-ωPBE-D3(BJ)": -2.9, "ωB97M-V in C-PCM": 2.6}, "log10_of_the_dilute_rate_constant_from_the_separate_reactants_by_ωB97M-V_L_per_mol_s": 2.1}, {"celsius": 80, "barrier_by_ωB97M-V_kJ_per_mol": 71.4, "log10_of_the_rate_per_second_with_1_mol_per_L_of_etchant": {"ωB97M-V": 2.3, "PBE0-D3(BJ)": 3.6, "r²SCAN-D4": 4.9, "LC-ωPBE-D3(BJ)": -1.9, "ωB97M-V in C-PCM": 2.7}}], "net_reaction": {"about": "That bond's reaction with the neutral reagent, between separate molecules in the continuum with no explicit water, each at 1 mol/L but for water, which is pure. The path's own products may differ from these, as by taking up water. Against eight measured equilibria, ωB97M-V's net reactions are 28 kJ/mol (109%) too favourable for the four in which HF replaces a borate's OH, and 6 (47%) off on average for the rest.", "smiles": "OCl + [SiH2]1[SiH]2[SiH2][SiH]3[SiH2][SiH]1[SiH2][SiH]([SiH2]2)[SiH2]3 >> Cl + O1[SiH2][SiH]2[SiH2][SiH]3[SiH2][SiH]1[SiH2][SiH]([SiH2]2)[SiH2]3", "free_energy_at_25_C_kJ_per_mol": {"ωB97M-V": -378.6, "PBE0-D3(BJ)": -354.9, "r²SCAN-D4": -371.3, "LC-ωPBE-D3(BJ)": -371.4, "CCSD(T)": -377.8, "ωB97M-V in C-PCM": -383.5}, "energy_without_thermal_terms_by_ωB97M-V_kJ_per_mol": -382.5}, "other_saddles_or_held_points": {"about": "These are the structures' own B3LYP-D4 energies, with no thermal terms, above the reactants' complex. None is on the paths above.", "list": [{"between": ["the products' complex", "an adduct"], "is_a_saddle": true, "energy_kJ_per_mol": 17.6, "changing_bonds_ang": ["Si–Si 2.43", "Si–O 1.81", "Si–O 2.67", "O–Cl 1.88"]}, {"between": ["the reactants' complex", "an adduct"], "is_a_saddle": true, "energy_kJ_per_mol": 23.4, "changing_bonds_ang": ["Si–O 2.48"]}]}, "starts_in_the_search": 9177, "series": ["A bond at a corner of a ten-atom cage cut from silicon and capped with H, as on a (111) face, in which what changes is the centre's groups", "Si–Si bonds of a centre with H in cages cut from silicon, in which what changes is the site", "MH–M′ in a ten-atom cage, as on a (111) face, in which what changes is the elements", "SiH–Si at a corner of a ten-atom cage cut from silicon and capped with H, as on a (111) face with each etchant"], "structures_ang": {"the separate cluster": ["Si 2.608 -0.470 -0.555", "Si 1.339 -1.629 1.045", "Si -0.480 -2.666 -0.016", "Si -1.821 -1.046 -1.058", "Si -0.543 0.114 -2.649", "Si 1.279 1.159 -1.601", "Si 0.479 2.664 0.014", "Si -0.793 1.516 1.619", "Si 0.545 -0.113 2.651", "Si -2.605 0.468 0.556", "H 3.126 -1.426 -1.574", "H 3.776 0.179 0.103", "H 2.189 -2.660 1.708", "H -1.287 -3.418 0.986", "H 0.016 -3.638 -1.030", "H -2.979 -1.706 -1.727", "H -0.052 -0.833 -3.688", "H -1.392 1.138 -3.322", "H 2.089 1.896 -2.615", "H -0.364 3.701 -0.643", "H 1.624 3.352 0.674", "H -1.299 2.478 2.642", "H -0.253 -0.840 3.678", "H 1.694 0.539 3.339", "H -3.433 -0.253 1.562", "H -3.466 1.494 -0.097"], "the reactants' complex": ["Si -3.658 1.052 1.115", "Si -1.586 0.814 2.190", "Si -1.126 -1.466 2.506", "Si -1.083 -2.573 0.437", "Si -3.160 -2.316 -0.624", "Si -3.601 -0.036 -0.963", "Si -1.895 0.899 -2.274", "Si 0.182 0.650 -1.207", "Si 0.109 1.752 0.863", "Si 0.602 -1.639 -0.905", "O 4.092 0.578 0.059", "Cl 5.771 0.678 0.338", "O 3.246 -0.746 2.224", "O 3.373 3.052 -0.661", "O 3.883 -0.360 -2.438", "H -4.737 0.468 1.961", "H -3.963 2.497 0.920", "H -1.626 1.502 3.513", "H 0.197 -1.613 3.177", "H -2.157 -2.078 3.390", "H -0.808 -4.024 0.653", "H -3.150 -3.029 -1.932", "H -4.235 -2.917 0.214", "H -4.914 0.126 -1.655", "H -1.859 0.230 -3.605", "H -2.173 2.345 -2.500", "H 1.240 1.253 -2.069", "H -0.162 3.201 0.648", "H 1.409 1.625 1.571", "H 0.616 -2.317 -2.231", "H 1.924 -1.853 -0.263", "H 3.510 -0.244 1.401", "H 2.281 -0.683 2.255", "H 3.623 2.123 -0.389", "H 2.743 2.930 -1.386", "H 3.150 0.135 -2.831", "H 3.941 -0.016 -1.501"], "saddle 1": ["Si -4.079 0.266 0.564", "Si -2.587 -0.020 2.353", "Si -1.842 -2.241 2.408", "Si -0.688 -2.698 0.417", "Si -2.288 -2.562 -1.294", "Si -3.044 -0.349 -1.451", "Si -1.178 1.032 -1.779", "Si 0.365 0.826 -0.022", "Si -0.712 1.341 2.000", "Si 1.275 -1.344 0.020", "O 3.174 -0.201 -0.387", "Cl 4.538 -1.222 -0.502", "O 4.003 1.826 1.156", "O 3.160 1.124 -2.719", "O 4.133 3.334 -1.242", "H -5.293 -0.572 0.782", "H -4.526 1.686 0.495", "H -3.259 0.363 3.630", "H -0.946 -2.411 3.589", "H -3.004 -3.155 2.611", "H -0.279 -4.140 0.492", "H -1.691 -2.953 -2.605", "H -3.451 -3.469 -1.061", "H -4.007 -0.180 -2.579", "H -0.511 0.689 -3.068", "H -1.617 2.454 -1.878", "H 1.389 1.886 -0.236", "H -1.122 2.775 1.971", "H 0.244 1.181 3.133", "H 1.653 -1.988 -1.265", "H 2.040 -1.778 1.217", "H 3.653 1.047 0.637", "H 3.258 2.114 1.705", "H 2.243 1.202 -3.021", "H 3.114 0.592 -1.875", "H 3.773 2.641 -1.838", "H 4.110 2.905 -0.358"], "intermediate 1": ["Si -3.605 -0.461 1.951", "Si -2.201 1.393 2.262", "Si -0.381 0.785 3.606", "Si 0.853 -0.854 2.466", "Si -0.555 -2.732 2.442", "Si -2.383 -2.254 1.056", "Si -1.512 -1.605 -1.021", "Si -0.138 0.293 -0.853", "Si -1.331 2.032 0.182", "Si 1.866 -0.194 0.313", "O 2.712 0.325 -1.397", "Cl 4.439 0.240 -1.418", "O 1.878 1.525 -4.944", "O 2.329 2.830 -2.465", "O 2.125 -1.024 -3.719", "H -4.205 -0.863 3.256", "H -4.730 -0.104 1.040", "H -2.986 2.519 2.852", "H -0.873 0.340 4.944", "H 0.445 2.007 3.845", "H 1.974 -1.219 3.401", "H -1.044 -3.130 3.795", "H 0.151 -3.922 1.880", "H -3.282 -3.434 0.884", "H -2.625 -1.299 -1.967", "H -0.734 -2.730 -1.614", "H 0.074 0.747 -2.258", "H -0.438 3.215 0.352", "H -2.438 2.450 -0.727", "H 2.533 -1.523 0.189", "H 2.656 0.881 0.981", "H 2.005 2.064 -4.133", "H 1.924 0.602 -4.610", "H 1.523 3.227 -2.102", "H 2.415 1.959 -2.005", "H 1.277 -1.484 -3.625", "H 2.283 -0.599 -2.840"], "saddle 2": ["Si -3.595 -0.445 1.893", "Si -2.192 1.404 2.243", "Si -0.389 0.794 3.604", "Si 0.836 -0.846 2.458", "Si -0.559 -2.733 2.434", "Si -2.369 -2.250 1.030", "Si -1.435 -1.622 -1.024", "Si -0.091 0.300 -0.866", "Si -1.252 2.047 0.196", "Si 1.959 -0.210 0.348", "O 2.505 0.299 -1.297", "Cl 4.361 0.299 -1.613", "O 1.924 1.502 -4.904", "O 2.240 2.859 -2.423", "O 2.019 -1.073 -3.699", "H -4.231 -0.842 3.182", "H -4.694 -0.080 0.953", "H -2.983 2.531 2.819", "H -0.878 0.331 4.936", "H 0.444 2.008 3.849", "H 1.984 -1.202 3.362", "H -1.046 -3.115 3.792", "H 0.158 -3.920 1.882", "H -3.271 -3.426 0.844", "H -2.512 -1.342 -2.017", "H -0.621 -2.747 -1.570", "H 0.024 0.765 -2.280", "H -0.326 3.196 0.409", "H -2.318 2.514 -0.738", "H 2.631 -1.546 0.308", "H 2.758 0.819 1.084", "H 2.007 2.046 -4.092", "H 1.926 0.580 -4.566", "H 1.424 3.284 -2.120", "H 2.281 2.006 -1.933", "H 1.153 -1.507 -3.678", "H 2.129 -0.676 -2.806"], "the products' complex": ["Si -0.783 3.294 -1.414", "Si -2.145 2.999 0.475", "Si -0.771 3.210 2.363", "Si 0.832 1.499 2.394", "Si 2.076 1.449 0.401", "Si 0.766 1.535 -1.549", "Si -0.463 -0.427 -1.936", "Si -1.762 -0.891 -0.039", "Si -3.217 0.909 0.404", "Si -0.241 -0.565 2.701", "O -0.705 -1.173 1.224", "Cl -0.395 -5.166 -1.494", "O 1.093 -3.334 0.531", "O 2.057 -4.034 -3.161", "O 3.117 -2.445 -1.076", "H -0.078 4.602 -1.304", "H -1.610 3.320 -2.652", "H -3.192 4.061 0.513", "H -1.582 3.142 3.610", "H -0.099 4.539 2.320", "H 1.761 1.710 3.542", "H 2.985 2.630 0.388", "H 2.926 0.226 0.381", "H 1.685 1.771 -2.701", "H 0.430 -1.568 -2.261", "H -1.374 -0.193 -3.091", "H -2.568 -2.127 -0.217", "H -3.967 0.677 1.671", "H -4.198 0.919 -0.718", "H -1.445 -0.430 3.564", "H 0.674 -1.566 3.299", "H 0.472 -2.624 0.780", "H 0.580 -3.915 -0.086", "H 2.472 -3.439 -2.498", "H 1.279 -4.404 -2.686", "H 2.389 -2.694 -0.452", "H 3.001 -1.494 -1.225"]}, "run_times": ["search by a learned potential (OrbMol-v2) plus a model of solvation (37 atoms): 1,443 s on 32 vCPUs (Intel Xeon).", "convergence of saddles, with the descents to their ends, by B3LYP-D4 in C-PCM water, in PySCF, 5 runs (37 atoms): 2,147 to 5,239 s each on 32 vCPUs (AMD EPYC).", "relaxation of the lowest candidates by B3LYP-D4 in C-PCM water, in PySCF, 4 runs (37 atoms): 726 to 1,744 s each on 32 vCPUs (AMD EPYC).", "vibrations by B3LYP-D4 in C-PCM water, in PySCF, 12 runs (26 to 37 atoms): 543 to 2,274 s each on 32 vCPUs (AMD EPYC, Intel Xeon).", "def2-TZVPD single points in PySCF, in four functionals in SMD water, and in ωB97M-V also in C-PCM and a vacuum, 7 runs (37 atoms): 828 to 1,888 s each on 16 vCPUs (AMD EPYC, Intel Xeon).", "search by a learned potential (OrbMol-v2) plus a model of solvation, 3 runs (11 to 27 atoms): 37 to 319 s each on 16 vCPUs (AMD EPYC, Intel Xeon).", "relaxation of the lowest candidates by B3LYP-D4 in C-PCM water, in PySCF, 2 runs (26 to 27 atoms): 52 to 148 s each on 16 vCPUs (AMD EPYC, Intel Xeon).", "relaxation of the lowest candidates by B3LYP-D4 in C-PCM water, in PySCF, 3 runs (2 to 11 atoms): 16 to 142 s each on 4 vCPUs (AMD EPYC, Intel Xeon).", "vibrations by B3LYP-D4 in C-PCM water, in PySCF, 3 runs (2 to 11 atoms): 7 to 135 s each on 4 vCPUs (AMD EPYC).", "search by a learned potential (OrbMol-v2) plus a model of solvation, 2 runs (2 to 3 atoms): 9 to 51 s each on 4 vCPUs (AMD EPYC).", "def2-TZVPD single points in PySCF, in four functionals in SMD water, and in ωB97M-V also in C-PCM and a vacuum, 4 runs (2 to 26 atoms): 9 to 874 s each on 4 vCPUs (AMD EPYC).", "def2-TZVPD single points in PySCF, in four functionals in SMD water, and in ωB97M-V also in C-PCM and a vacuum (27 atoms): 681 s on 8 vCPUs (Intel Xeon)."]}